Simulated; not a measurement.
{"formula": "V2RuIr", "space_group": "Amm2", "property": "a calculation that gave no result", "of": {"calculation": "magnetocrystalline anisotropy", "settings": {"functional": "r2SCAN", "self-consistent": false}}, "method": {"name": "magnetocrystalline anisotropy, for the crystal as relaxed in r²SCAN", "program": "dft"}, "notes": ["The remaining notes are on the crystal's structure and ground state.", "r²SCAN can give a metal moments that are too large, or that the real one lacks, and can choose the wrong order."], "structure": {"cell": {"a": 4.093, "b": 6.736, "c": 7.882}, "sites": [["V", "2a", 0, 0, 0], ["V", "2a", 0, 0, 0.4391], ["V", "2b", 0.5, 0, 0.1908], ["V", "2b", 0.5, 0, 0.7548], ["Ru", "4d", 0, 0.2221, 0.722], ["Ir", "4e", 0.5, 0.2189, 0.4732]], "relaxed_in": "r²SCAN", "starting_structure": "a calculated one from the Open Quantum Materials Database"}, "ground_state": {"method": "r²SCAN", "program": "dft", "energy_above_hull_meV_per_atom": 18, "magnetic_order": "antiferromagnetic"}, "notes_on_the_results": {"notes": ["The anisotropy is not settled, since the spins' response to spin–orbit coupling comes out unstable. An unstable response may be the method's fault, or the calculated collinear order may be no minimum."]}, "run_times": {"this_calculation": ["r²SCAN single point with force-theorem magnetic anisotropy, stopped by an error, 3 runs (16 atoms, 245 k-points, spin-polarised): 2.7 to 5.5 min each on 16 vCPUs (AMD EPYC), summing to 11 min."]}}